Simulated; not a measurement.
{"formula": "Ca2AgCoF8", "space_group": "Cmmm", "property": "orbital make-up of the electronic states", "method": {"name": "r²SCAN+U (U = 2.3 eV on Co), with Löwdin's projections of the states", "program": "our DFT code", "known_error": "In our tests on eleven compounds of Cr to Ni, VASP's U, which acts on other orbitals than our DFT code's, gave the d states 1 to 9 points more of the valence edge, in one made the lowest empty state another band's, and moved the d states' centre up by up to 0.4 eV and the anion's p down by up to 0.6 in the five where those were compared, while another choice of orbitals often changes a share by 10 to 60% of itself."}, "notes": ["Our DFT code projects the states on free atoms' orbitals, made orthogonal by Löwdin's method, and our own script averages over energy, so counts and shares are approximate.", "A shell's centre is the mean energy of the middle 80% of its filled states, over all its element's atoms, and its marks are the means around their 10% and 90% points. Its count includes its share of the bonds, so a formally empty shell has one too.", "What a shell has below the lowest energy that is counted, as in the 2s bands of N, O and F, is left out, so its count can be short.", "Energies are from the Fermi level, and states are counted down to −12 eV. A shell may have gaps between its marks, so its centre is a mean and needn't be a level. Weight in a distant band can pull a mark far out, and the centre too.", "The U lowers the filled states of the shell that it acts on and raises the empty ones, so these figures depend on its size.", "Densities of states are of both spins, and are converged to about 5%, except beside narrow peaks and in dips. Those at the Fermi level are averaged over about 0.1 eV, so beside a steep edge they take in its tail.", "The rest of the states lies in shells that aren't named, such as most elements' outer s, or in no orbital, as between the atoms. Most metals' empty p shells aren't projected on, so their neighbours' counts and shares take in part of that weight.", "The empty d shell of Ca is projected on for the shares, and not for the counts.", "The d shell of Ca is wide enough to take in part of the neighbours' states, so its weight at the Fermi level can be too high.", "The remaining notes are on the crystal's structure and ground state.", "r²SCAN+U can choose the wrong magnetic order, or give one to a crystal that really has none."], "caution": "The crystal's structure or ground state is in some doubt; see the notes after the results.", "values": {"filled_shells": {"Ag 4d": {"electrons_per_atom": 9.6, "centre_eV": -2.1, "lower_mark_eV": -4.6, "upper_mark_eV": -0.9}, "Co 3d": {"electrons_per_atom": 6.8, "centre_eV": -4.21, "lower_mark_eV": -6.7, "upper_mark_eV": -1.0}, "F 2p": {"electrons_per_atom": 5.8, "centre_eV": -3.88, "lower_mark_eV": -5.3, "upper_mark_eV": -2.5}}, "states_at_the_fermi_level_per_eV_per_atom": 0.14, "mean_states_per_eV_per_atom_in_ranges_from_the_fermi_level": {"−1.5 to 0 eV": 0.28, "−0.3 to 0 eV": 0.14, "0 to 0.3 eV": 0.22, "0 to 1.5 eV": 0.056}, "shares_at_the_fermi_level_percent": {"Co 3d": 55, "Ag 4d": 24, "F 2p": 19, "the rest": 2}, "states_at_the_fermi_level_per_eV_per_atom_of_its_element": {"Ag 4d": 0.4, "Ca 3d": 0.004, "Co 3d": 0.91, "F 2p": 0.039}}, "structure": {"cell": {"a": 6.942, "b": 7.083, "c": 7.07}, "sites": [["Ag", "2a", 0, 0, 0], ["Ca", "4l", 0, 0.5, 0.2572], ["Co", "2d", 0, 0, 0.5], ["F", "4g", 0.3076, 0, 0], ["F", "4h", 0.2882, 0, 0.5], ["F", "8n", 0, 0.1851, 0.2925]], "relaxed_in": "r²SCAN+U (U = 2.3 eV on Co)", "starting_structure": "a calculated one from the Alexandria database"}, "ground_state": {"method": "r²SCAN+U", "program": "our DFT code", "energy_above_hull_meV_per_atom": 58, "magnetic_order": "ferromagnetic", "kind_of_order_is_decided_in_this_method": false}, "notes_on_the_results": {"notes": ["Within 1.5 eV of the Fermi level the density of states, per eV and atom and averaged over about 0.1 eV, is highest (0.76) at −1.15 eV. It stays above half of that from −1.28 to −0.93 eV. Within 1.5 eV of the Fermi level it is lowest (0.000) at +1.35 eV.", "The remaining notes are on the crystal's structure and ground state.", "The magnetic order is undecided, since the lowest states are too close to rank with confidence.", "The electrons with a U may settle in several states, and this is the lowest that a search found in this cell.", "The crystal comes out as a metal with its U, which suits insulators: a U favours moments, and an order of charges or orbitals that would open a gap can be missed."]}, "run_times": {"this_property": ["Our DFT code, r²SCAN+U single point with density of states, 2 runs (12 atoms, 245 k-points, 1,690-point k-mesh for the density of states, spin-polarised): 63 to 66 s each on 16 vCPUs (AMD EPYC).", "Of these, the runs added for the analysis of the shells (methods run: r²SCAN+U) used 18 vCPU-minutes.", "Of these, the runs added for the analysis of the Fermi level (methods run: r²SCAN+U) used 17 vCPU-minutes.", "A calculation may also rest on runs that weren't added for it."]}}